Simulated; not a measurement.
{"formula": "PbO", "space_group": "P4/nmm", "property": "the electronic and static permittivities, Born charges and optical vibrations at Γ", "method": {"name": "the dielectric response, starting from the crystal as relaxed in RPBE", "program": "our DFT code", "run_in": "RPBE", "as_run": ["Our DFT code calculated the response to a field and the vibrations at Γ by perturbation theory in RPBE, for the relaxed crystal."], "by_quantity": ["birefringence: RPBE, of the electrons alone, at long wavelengths; in size", "refractive index: RPBE, of the electrons alone, at long wavelengths"], "in_general": "Perturbation theory gives the electronic permittivity and, except in most magnets, the Born charges. Where it can't take the ground state's functional, another stands in. Harmonic vibrations give the ions' part. Against measurements, r²SCAN's electronic permittivity was typically 5% off (HSE06's 2%), at worst 31% high or 66% low, and the top frequency 3%. Across 120 crystals, r²SCAN's static permittivity was typically 4% off below 20, and 21% above. Our DFT code gives the electrons' response and force constants. A repeat uses VASP. Our own scripts take slopes where runs give only forces or Berry phases, impose symmetry and sum rules, find the modes, and apply Gonze and Lee's formulas."}, "notes": ["Our DFT code calculated the response to a field and the vibrations at Γ by perturbation theory in RPBE, for the relaxed crystal."], "caution": "Some of these results are doubtful; see the notes after them.", "structure": {"origin_choice": 2, "cell": {"a": 4.113, "c": 7.736}, "sites": [["Pb", "2c", 0.25, 0.25, 0.1539], ["O", "2a", 0.75, 0.25, 0]], "relaxed_in": "RPBE", "starting_structure": "a measured one from the Crystallography Open Database"}, "values": {"electronic_permittivity": 3.63, "static_permittivity": 10.7, "refractive_index": 1.905, "birefringence": 0.368, "lowest_optical_vibration_at_Γ_in_cm⁻¹": 72, "highest_vibration_at_Γ_without_the_longitudinal_shift_in_cm⁻¹": 421, "highest_vibration_at_Γ_with_the_longitudinal_shift_in_cm⁻¹": 439}, "notes_on_the_results": {"notes": ["Electronic permittivity ε∞, with the ions held: 4.08 in the plane of a and b and 2.73 along c, with a mean of 3.63. Well below the gap and above the vibrations, the mean gives a refractive index of 1.905, and the birefringence is 0.368, with the lower index for a field along c.", "Born charges in e, as means over directions: Pb +2.32 (principal values +0.90, +3.03 and +3.03), O −2.32 (principal values −3.03, −3.03 and −0.90).", "Static permittivity, with the ions free and the cell held: 14.6 in the plane of a and b and 2.96 along c, with a mean of 10.7. Of the 7.07 that the ions add to the mean, 6.99 comes from the vibration at 210 cm⁻¹ (kinetic energy 93% O). The polar vibrations' mean frequency, weighted by what each adds and taken over inverse squares, is 211 cm⁻¹.", "Optical vibrations at Γ, without the longitudinal shift, in cm⁻¹: 72 (×2), 134, 210* (×2), 312, 360 (×2), 421*. Those marked * are infrared-active. The lowest one's kinetic energy is 100% Pb, and the highest one's 93% O. With the field that a long polar wave brings, the highest frequency in any direction is 439 cm⁻¹."], "on_the_method": {"caveats": ["Its layers, chains or molecules are all but unbound in this functional, so its volume probably depends on where the relaxation stopped."]}}, "run_times": {"this_calculation": ["Our DFT code, RPBE DFPT Γ-point phonons, permittivity and Born charges with their ground state (4 atoms, 128 k-points, 128-point k-mesh for the field's response in a reduced basis, 576-point k-mesh for the sum of the electric susceptibility): 34 s on 4 vCPUs (AMD EPYC)."]}}